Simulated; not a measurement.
{"formula": "FeHP2O7", "space_group": "P2_1/c", "property": "band gap", "method": {"name": "HSE06, without phonons or spin–orbit coupling", "program": "dft", "known_error": "In our tests on 44 magnetic insulators of 3d metals, HSE06 missed the measured gap, mostly an edge of absorption, by 0.7 eV on average, and was usually too wide."}, "notes": ["Whether the gap is direct is judged in the zone of the magnetic cell, which is twice as large as the crystal's primitive cell and folds its bands.", "Excitations within a partly filled d shell can absorb light far below this gap.", "The remaining notes are on the crystal's structure and ground state.", "r²SCAN+U can choose the wrong magnetic order, or give one to a crystal that really has none."], "values": {"band_gap_eV": 4.07, "gap_type": "direct", "least_direct_gap_eV": 4.07, "sizes_of_the_largest_moments_within_atomic_spheres_μB": {"Fe": 4.07}}, "structure": {"cell": {"a": 7.409, "b": 8.307, "c": 9.828, "beta": 124.71}, "sites": [["Fe", "4e", 0.0457, 0.1977, 0.0225], ["H", "4e", 0.3839, 0.1173, 0.4943], ["P", "4e", 0.061, 0.5096, 0.2388], ["P", "4e", 0.4247, 0.7175, 0.3054], ["O", "4e", 0.0032, 0.5036, 0.3664], ["O", "4e", 0.0718, 0.1592, 0.6887], ["O", "4e", 0.0896, 0.1208, 0.4057], ["O", "4e", 0.2699, 0.7303, 0.6285], ["O", "4e", 0.3053, 0.5794, 0.3389], ["O", "4e", 0.36, 0.1511, 0.1503], ["O", "4e", 0.4607, 0.6449, 0.9262]], "relaxed_in": "r²SCAN+U (U = 2.5 eV on Fe)", "starting_structure": "a calculated one from the Materials Project"}, "ground_state": {"method": "r²SCAN+U", "program": "dft", "energy_above_hull_meV_per_atom": 6, "band_gap_eV": 2.93, "magnetic_order": "antiferromagnetic"}, "notes_on_the_results": {"notes": ["The remaining notes are on the crystal's structure and ground state.", "The crystal lies 6 meV per atom above another structure of this formula, one from the Materials Project in space group P2_1/c too but with its atoms arranged differently."]}, "run_times": {"this_property": ["HSE06 single point with band energies (88 atoms, 6 k-points, bands at 3 k-points, spin-polarised): 72 s on 32 vCPUs (AMD EPYC)."]}}